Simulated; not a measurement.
{"formula": "Hf3Zr2Co2", "space_group": "C2/m", "property": "magnetic ground state among collinear orders", "method": {"name": "r²SCAN", "program": "dft", "known_error": "On metals of V to Ni other than oxides and halides in our tests, it told rightly whether a magnet has a net moment or is an antiferromagnet in 82 of 96, made strong magnets' net moments 14% too large on average, and gave moments to 13 of 22 that have no magnetic order. Its competing phases and elements may have used any of our builds. Put on one zero, their energies agreed within 0.13 meV per atom in nine of ten, but about one magnetic run in fifty ended in another state."}, "notes": ["The moments are spins alone, and a site's is that within a sphere whose radius is about 0.4 of its atom's shortest bond.", "A label such as Hf1 counts that element's sites, in the structure's order.", "The values with spin–orbit coupling rest on a further run, with no atom moved and the spins started along c. All the others leave it out.", "Moments that are too large can reverse the polarisation's sign, as they do in iron.", "r²SCAN puts the magnetic metals Cr, Fe and Co too low in energy beside many of their compounds, so one that has been made can seem unstable, most of all where that element is among its competing phases.", "In our tests r²SCAN made most magnetic metals' net moments too large, a few by over half. A weak moment can be several times too large, and even a large one may not be real."], "caution": "Some of these results are doubtful; see the notes after them.", "values": {"magnetic_order": "ferromagnetic", "kind_of_order_is_decided_in_this_method": false, "net_moment_μB_per_formula_unit": 1.53, "magnetisation_T": 0.13, "site_moments_μB": {"Hf1": -0.06, "Zr": 0.04, "Co": 0.79}, "spin_polarisation_at_fermi_level_percent": -3, "with_spin_orbit": {"sizes_of_spin_moments_μB": {"Co": 0.77}, "net_spin_moment_μB_per_formula_unit": 1.46}, "without_it_on_the_same_k_points": {"sizes_of_spin_moments_μB": {"Co": 0.78}, "net_spin_moment_μB_per_formula_unit": 1.5}, "list_of_orders": [{"order": "parallel spins", "energy_meV_per_magnetic_atom": 0}, {"order": "spins opposed in none of the Co–Co pairs at 3.23 Å, all at 4.10 Å, none at 4.28 Å and all at 5.14 Å", "energy_meV_per_magnetic_atom": 2.2}, {"order": "spins opposed in none of the Co–Co pairs at 3.23 Å, all at 4.10 Å, all at 4.28 Å and none at 5.14 Å", "energy_meV_per_magnetic_atom": 2.6}, {"order": "spins opposed in none of the Co–Co pairs at 3.23 Å, all at 4.10 Å, none at 4.28 Å and none at 5.14 Å", "energy_meV_per_magnetic_atom": 9.7}, {"order": "spins opposed in all of the Co–Co pairs at 3.23 Å, all at 4.10 Å, half at 4.28 Å and half at 5.14 Å (0.3 μB on Co)", "energy_meV_per_magnetic_atom": 22}]}, "structure": {"cell": {"a": 11.074, "b": 3.234, "c": 8.203, "beta": 114.64}, "sites": [["Hf", "2a", 0, 0, 0], ["Hf", "4i", 0.1154, 0, 0.4382], ["Zr", "4i", 0.3412, 0, 0.1851], ["Co", "4i", 0.3313, 0, 0.7654]], "relaxed_in": "r²SCAN", "starting_structure": "a calculated one from the Alexandria database"}, "ground_state": {"method": "r²SCAN", "program": "dft", "energy_above_hull_meV_per_atom": 69}, "notes_on_the_results": {"notes": ["By their coarse meshes of k-points, the list's energies can be several meV off.", "The polarisation is averaged over about 0.1 eV, and is negative since it favours the minority spin.", "The magnetic order is undecided, since the lowest states are too close to rank with confidence. One of them has opposed spins and no net moment, and the values are for another.", "This is the lowest state found from 15 collinear starts. The list's distances and energies, per Co, are from rougher runs with fewer k-points, on the structure relaxed from parallel spins. With the two compared states relaxed and with the full k-points, the best other state (spins opposed in none of the pairs at 3.23 Å, all at 4.10 Å, all at 4.28 Å and none at 5.14 Å) lies 2.1 meV per Co higher. The list leaves out further states, from +13.1 up."]}}